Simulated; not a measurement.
{"formula": "Ca3AsN", "space_group": "Pnma", "property": "point defect", "of": {"defect": "O on N's site"}, "method": {"name": "DD-RSH-CAM supercell at one k-point, with the atoms held where r²SCAN left them after a search in PBEsol, and corrected for its size", "program": "VASP 6.6.1, with our DFT code for the band gap and the permittivities, and pydefect 0.10.1 for the correction", "known_error": "Seventeen donors' levels were 0.19 eV from measured ones on average, but the six deeper than 0.1 eV were 0.4 off and the worst 1.7."}, "notes": ["Charges from +1 to −1 were calculated, in a supercell of 60 atoms whose images lie 9.5 Å apart. There, at one mean-value k-point, away from Γ, VASP relaxed ten defect structures with PBEsol, and then, with r²SCAN, the best at each charge that the defect held. A relaxation stops, often at its first step in the second functional, once it is predicted to gain under 4 meV more in the first or 8 meV in the second, and that gain is counted. One that runs out of steps may have up to 50 meV left. The size correction (after Kumagai and Oba) uses a static permittivity of 23 to 26 by axis.", "Only the nearest neighbours are listed, so longer bonds may be left out.", "A shallow level's depth isn't the hybrid's own, since the model takes its mass and permittivity from the study in r²SCAN.", "The remaining notes are on the crystal's structure and ground state.", "The gap in r²SCAN is typically 20 to 30% too narrow, by our tests."], "caution": "Some of these results are doubtful; see the notes after them.", "values": {"host_band_gap_eV": 1.92, "stable_charges": [1, 0], "further_charges_may_be_stable": true, "transition_levels": [{"charges": "+1/0", "above_valence_band_eV": 1.92, "below_conduction_band_eV": 0.0, "kind": "shallow donor"}]}, "structure": {"cell": {"a": 6.699, "b": 9.502, "c": 6.701}, "sites": [["Ca", "4c", 0.0062, 0.25, 0.0396], ["Ca", "8d", 0.2186, 0.0204, 0.7186], ["As", "4c", 0.4834, 0.25, -0.0019], ["N", "4a", 0, 0, 0]], "relaxed_in": "r²SCAN", "starting_structure": "a measured one from the Crystallography Open Database"}, "ground_state": {"method": "r²SCAN", "program": "our DFT code", "energy_above_hull_meV_per_atom": 0, "magnetic_order": "none"}, "notes_on_the_results": {"notes": ["VASP then ran DD-RSH-CAM on two of the defect's structures and on the perfect cell, with the atoms held. Those are the states that were stable in r²SCAN or might become so, and the hybrid hasn't tested any other charge. The valence-band top is the perfect cell's highest level, moved by r²SCAN's step from its k-point to the true top, and the gap of 1.9 eV is DD-RSH-CAM's by our DFT code. DD-RSH-CAM's share of exact exchange falls from 100% at short range to 14% at long range, which is the inverse of the crystal's electronic permittivity, and is half way between at 0.4 Å.", "As the Fermi level rises through the gap, the defect's charge goes from +1 to 0. (+1/0) is shallow: no deeper state of its electron was found, and a hydrogen-like model with a calculated band mass of 0.41 free-electron masses binds it by under 0.01 eV. No negative state was found to be stable in the gap.", "Counting from the valence-band top, the study from r²SCAN's energies, in HSE06's gap of 1.7 eV, has (+1/0) shallow, under 0.01 eV from the conduction-band bottom by a hydrogen-like model.", "At a charge of +1, it has 6 Ca at 2.42 Å, where N had 6 Ca at 2.39 Å.", "In DD-RSH-CAM some of the charge is in a band at a charge of 0, so that state is left out.", "At a charge of −1 the extra electrons spread widely from each of the search's usual starting structures that settled in PBEsol, whose conduction band lies too low. So four distorted starting structures were relaxed again at a k-point where that band lies 0.46 eV higher. None gave a settled structure with those electrons localised in the gap. A DX centre isn't ruled out.", "These further numbers aren't settled. A state at a charge of 0 isn't counted, since some of the charge is in a band. If it is counted, then by DD-RSH-CAM's own states, at +1 and 0, (+1/0) lies 0.07 eV inside the conduction band. The energy of so spread an electron depends on the cell. At its one k-point, the perfect crystal's lowest empty level lies 0.42 eV above the conduction-band bottom, and the electron gains up to 0.23 eV by exchange with itself."]}, "run_times": {"this_property": ["Our DFT code, r²SCAN DFPT permittivity and Born charges with their ground state (20 atoms, 72 k-points, further k-points of its own for the field's response): 90 s on 16 vCPUs (AMD EPYC).", "Our DFT code, RPA@r²SCAN dielectric matrix at one q-point with its ground state (20 atoms, 2 k-points, 1,780 empty bands, 150 eV screening cutoff): 87 s on 16 vCPUs (Intel Xeon).", "Our DFT code, DD-RSH-CAM single point (20 atoms, 32 k-points): 65 s on 32 vCPUs (AMD EPYC).", "Our DFT code, r²SCAN single point (20 atoms, 24 k-points): 12 s on 4 vCPUs (Intel Xeon).", "Our DFT code, HSE06 single point (20 atoms, 32 k-points): 69 s on 32 vCPUs (Intel Xeon).", "Our DFT code, r²SCAN single point with band energies (20 atoms, 54 k-points, bands at 4 k-points): 23 s on 4 vCPUs (Intel Xeon).", "Our DFT code, r²SCAN DFPT Γ-point phonons, permittivity and Born charges with their ground state (20 atoms, 72 k-points, further k-points of its own for the field's response): 3.4 min on 16 vCPUs (AMD EPYC).", "pydefect, finite-size charge corrections, 10 runs: 2 to 3 s each on 4 vCPUs (AMD EPYC), summing to 27 s.", "Its runs, timed or not, include those on the perfect crystal, and the semilocal search for the defect's structures."]}}